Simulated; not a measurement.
{"material": "amorphous SiO₂/largely crystalline HfO₂ with an oxide layer of 50% Bi and 50% Ca", "family": "dipole layers between amorphous silica and largely crystalline hafnia", "design": {"dopant": "Ca", "codopant": "Bi", "share": 50}, "added_cations_1e14_per_cm2": {"Bi": 3.63, "Ca": 3.63}, "method": "Learned potentials made this structure. NEP89 quenched the two films, and PET-MAD relaxed them, and then, with every mass set to 25 u, melted the middle of the stack at 5000 K, held it at 3200 K for 4.5 ps, cooled it to 1400 K in 9 ps and then to 100 K, and relaxed it. r²SCAN at 500 eV (PAW, Γ point, dipole correction) then relaxed it for up to 12 steps, towards 0.12 eV/Å. Atoms tagged 0 stayed where the potentials put them, and those tagged 2 moved as one body. The undoped stacks' and crystalline oxides' values were calculated beforehand in the DFT code, with the same PAW files. A threshold shift is the vacuum step of a blank, which is the same stack with a layer of HfO₂, less this stack's.", "check_against_measurements": "This method missed its check: for six elements, differences between mean shifts were 0.32 V off, where 0.25 was allowed and predicting no change gives 0.44. That supports a large change's direction, and not its size. The other quantities are unchecked. No measured shift was compared for Bi. No measured shift was compared for Ca.", "limits": "There is no silicon channel, gate metal or fixed charge, and the layer was put at the interface by hand. The potentials have no explicit long-range electrostatics. PET-MAD's energies favour large dipoles more than r²SCAN's do, so it probably exaggerates differences between layers. The slab's free faces can set its gap. The melt's height is fixed by an assumed volume for each oxide, which the added thickness mostly repeats.", "note": "This is one small glass. Its step scatters from glass to glass by 0.6 to 1.2 V, depending on the layer, so only the mean of many is a prediction. A state's shares are as the DFT code divides it among the atoms, and another division would give other shares.", "zero_of_the_shifts": "The blank only adds HfO₂ to HfO₂, which should shift nothing, yet its vacuum step lies 0.26 ± 0.05 V from that of the stack with no layer, for an unknown cause. So the zero of these shifts is unsure by about that much, and those from the blank were mostly more negative than the measured ones.", "threshold_shift_of_all_cells_V": {"mean": -0.897, "standard_error": 0.081, "cells": 127, "mean_from_the_stack_with_no_layer": -0.626}, "r2SCAN": {"vacuum_step_hafnia_less_silica_eV": -0.965, "slab_gap_eV": 4.16, "highest_filled_state_shares": {"O": 0.8, "Si": 0.0, "Hf": 0.03, "Bi": 0.16, "Ca": 0.01}, "lowest_empty_state_shares": {"O": 0.48, "Si": 0.02, "Hf": 0.13, "Bi": 0.34, "Ca": 0.03}, "threshold_shift_V": -1.038, "largest_force_left_eV_per_angstrom": 0.073, "dopants": {"Bi": {"effective_coordination_number": 3.52, "oxygen_bond_angstrom": 2.181, "share_of_its_oxygens_on_Si": 0.53, "share_of_its_oxygens_on_Hf": 0.33}, "Ca": {"effective_coordination_number": 5.23, "oxygen_bond_angstrom": 2.393, "share_of_its_oxygens_on_Si": 0.59, "share_of_its_oxygens_on_Hf": 0.35}}, "Si_O_Si_bridges": 41, "oxygens_on_one_Si": 14, "O_O_bonds": 0}, "structure_from_the_learned_potentials": {"cell_angstrom": [10.5, 10.5, 30.0], "elements": "O O Si O Si Si Si O O O O Si O O O O O O O Si O Si O Si O Si Si O O Si O Si O O O O O Si O O Si O Si Si O O Si O O O O Si Si O O O Si O Si O O O O O O O O Si O Si Si O Hf O O Hf O Hf O O Hf O Hf O O O O O Hf Hf O O Hf O O O O Hf O O Hf O O O O O O O Hf Hf O O O O Hf O Hf O Hf Hf O O Hf Hf Hf O O Hf O O Hf O Hf O O O O Hf O Hf O O O O O Bi Ca O O O O Ca Bi Bi Bi O Ca O O O O Ca", "tags": "011100011011011010010101011011011011110001000101111110110001100010011101221111111222212112211211212112111122122121222221122211212222211122112121111111111111111111", "positions_angstrom": [[1.367, 3.552, 9.3], [1.059, 5.147, 11.572], [6.893, 4.846, 9.844], [3.554, 1.929, 13.652], [2.68, 0.043, 7.505], [1.785, 3.06, 7.804], [7.221, 2.867, 6.189], [5.301, 8.397, 13.116], [8.975, 8.855, 11.243], [1.906, 1.447, 7.737], [6.699, 10.126, 11.818], [3.886, 8.144, 12.383], [5.672, 4.278, 8.892], [9.445, 0.423, 14.347], [1.417, 9.0, 15.453], [3.459, 10.0, 8.851], [0.394, 0.078, 12.109], [0.466, 3.497, 6.879], [2.461, 7.602, 8.831], [3.234, 3.955, 17.262], [6.526, 1.433, 5.788], [2.181, 7.937, 14.529], [8.234, 2.994, 7.541], [7.851, 9.98, 10.723], [9.153, 5.465, 6.811], [4.572, 5.212, 11.717], [7.843, 3.03, 12.147], [6.089, 9.77, 7.022], [6.518, 2.143, 12.363], [6.285, 9.708, 13.341], [8.081, 5.749, 9.13], [10.174, 9.937, 10.8], [0.981, 1.881, 13.951], [5.876, 3.805, 6.402], [4.501, 5.02, 17.213], [1.216, 6.813, 13.791], [5.94, 5.656, 10.929], [1.938, 4.008, 10.757], [10.291, 7.312, 8.124], [7.688, 7.738, 7.6], [4.943, 3.433, 7.713], [9.044, 0.578, 10.411], [8.811, 6.591, 7.932], [9.366, 3.856, 6.659], [3.839, 0.305, 6.357], [3.85, 8.747, 10.932], [5.399, 0.698, 6.754], [3.499, 4.5, 10.716], [10.078, 4.89, 13.808], [4.939, 4.496, 13.11], [3.446, 7.231, 15.197], [1.007, 5.32, 13.22], [8.646, 4.753, 14.536], [5.242, 8.067, 8.812], [7.753, 3.746, 10.693], [2.12, 4.263, 13.773], [3.756, 8.474, 9.383], [8.5, 3.417, 5.27], [6.584, 8.789, 8.189], [1.918, 2.674, 11.679], [2.715, 8.82, 13.232], [1.533, 9.385, 7.209], [3.312, 3.668, 7.502], [7.314, 9.8, 9.238], [5.544, 0.275, 14.315], [0.505, 9.265, 9.601], [5.182, 1.82, 7.944], [10.227, 1.183, 13.167], [7.697, 4.114, 13.376], [2.211, 2.711, 13.28], [1.046, 8.33, 8.388], [9.272, 2.282, 12.438], [8.374, 9.581, 23.196], [4.876, 0.516, 24.723], [7.951, 6.189, 14.854], [1.355, 10.435, 19.561], [2.945, 9.042, 19.072], [4.948, 5.184, 19.353], [8.352, 9.29, 21.053], [4.935, 9.263, 20.868], [10.132, 2.586, 20.583], [10.122, 5.449, 22.915], [1.37, 4.33, 23.2], [3.124, 0.193, 22.912], [3.122, 5.44, 22.905], [2.972, 1.105, 19.072], [10.124, 0.198, 22.904], [4.633, 10.098, 17.224], [1.314, 5.304, 19.214], [6.624, 6.916, 24.297], [1.372, 0.515, 24.725], [1.372, 9.245, 21.143], [4.69, 0.017, 19.191], [1.37, 2.957, 24.674], [6.661, 3.866, 19.188], [4.815, 4.015, 21.056], [4.869, 2.958, 24.678], [8.319, 5.172, 19.529], [3.122, 2.914, 22.718], [6.063, 7.652, 16.373], [6.549, 2.455, 20.608], [8.371, 5.769, 24.731], [1.346, 1.452, 20.991], [1.321, 4.02, 20.831], [4.918, 6.745, 20.759], [9.794, 3.746, 18.844], [10.123, 8.172, 22.717], [6.623, 8.17, 22.714], [6.676, 7.939, 20.523], [10.124, 6.919, 24.302], [4.873, 5.767, 24.72], [6.647, 6.358, 19.039], [10.124, 2.922, 22.716], [10.168, 9.215, 19.144], [3.124, 6.914, 24.293], [3.123, 8.166, 22.709], [10.125, 1.665, 24.298], [6.625, 0.197, 22.906], [6.624, 1.663, 24.302], [3.095, 2.549, 20.623], [8.411, 1.493, 20.687], [8.374, 0.515, 24.724], [1.373, 9.58, 23.196], [3.124, 1.663, 24.302], [10.084, 7.842, 20.61], [4.76, 1.477, 20.848], [8.373, 8.21, 24.67], [3.13, 7.769, 20.628], [4.872, 8.208, 24.667], [8.375, 2.957, 24.672], [4.873, 4.325, 23.199], [6.624, 5.445, 22.908], [8.374, 4.332, 23.202], [1.344, 6.761, 20.78], [10.351, 1.218, 18.989], [8.479, 4.012, 21.115], [1.376, 8.209, 24.668], [4.875, 9.579, 23.196], [7.065, 8.988, 18.802], [8.421, 0.04, 19.188], [1.375, 5.768, 24.726], [8.326, 1.021, 17.329], [6.618, 2.918, 22.721], [8.35, 6.725, 20.875], [3.343, 2.632, 16.389], [7.899, 6.967, 16.932], [6.758, 9.964, 16.355], [8.65, 3.866, 15.884], [8.854, 8.754, 16.423], [1.745, 4.667, 17.32], [7.455, 9.066, 14.193], [3.955, 7.734, 17.258], [5.512, 2.627, 14.138], [9.842, 2.39, 16.954], [9.577, 8.804, 14.466], [3.119, 6.345, 19.068], [5.49, 6.459, 14.551], [3.796, 6.543, 12.27], [6.487, 0.963, 19.181], [10.056, 6.308, 19.058], [3.348, 3.708, 18.967], [3.27, 0.509, 15.594]]}, "structure_after_r2SCAN": {"cell_angstrom": [10.5, 10.5, 30.0], "elements": "O O Si O Si Si Si O O O O Si O O O O O O O Si O Si O Si O Si Si O O Si O Si O O O O O Si O O Si O Si Si O O Si O O O O Si Si O O O Si O Si O O O O O O O O Si O Si Si O Hf O O Hf O Hf O O Hf O Hf O O O O O Hf Hf O O Hf O O O O Hf O O Hf O O O O O O O Hf Hf O O O O Hf O Hf O Hf Hf O O Hf Hf Hf O O Hf O O Hf O Hf O O O O Hf O Hf O O O O O Bi Ca O O O O Ca Bi Bi Bi O Ca O O O O Ca", "tags": "011100011011011010010101011011011011110001000101111110110001100010011101221111111222212112211211212112111122122121222221122211212222211122112121111111111111111111", "positions_angstrom": [[1.367, 3.552, 9.3], [1.158, 4.939, 11.643], [6.936, 4.784, 9.855], [3.699, 1.607, 13.444], [2.68, 0.043, 7.505], [1.785, 3.06, 7.804], [7.221, 2.867, 6.189], [5.389, 8.208, 12.991], [8.965, 8.746, 11.177], [1.906, 1.447, 7.737], [6.752, 10.042, 11.846], [3.926, 7.972, 12.346], [5.672, 4.278, 8.892], [9.514, 0.236, 14.426], [1.632, 8.592, 15.581], [3.459, 10.0, 8.851], [0.391, -0.118, 12.161], [0.466, 3.497, 6.879], [2.461, 7.602, 8.831], [3.389, 3.259, 17.196], [6.526, 1.433, 5.788], [2.378, 7.578, 14.585], [8.234, 2.994, 7.541], [7.868, 9.914, 10.72], [9.153, 5.465, 6.811], [4.622, 5.057, 11.713], [7.927, 2.946, 12.181], [6.089, 9.77, 7.022], [6.628, 2.043, 12.428], [6.382, 9.484, 13.324], [8.081, 5.749, 9.13], [10.167, 9.847, 10.823], [1.097, 1.629, 13.93], [5.876, 3.805, 6.402], [4.632, 4.344, 17.191], [1.358, 6.489, 13.883], [5.992, 5.572, 10.953], [2.0, 3.824, 10.776], [10.291, 7.312, 8.124], [7.688, 7.738, 7.6], [4.943, 3.433, 7.713], [9.064, 0.516, 10.461], [8.811, 6.591, 7.932], [9.366, 3.856, 6.659], [3.839, 0.305, 6.357], [3.799, 8.696, 10.945], [5.399, 0.698, 6.754], [3.582, 4.251, 10.747], [10.368, 4.413, 13.946], [5.075, 4.39, 13.102], [3.72, 6.868, 15.072], [1.202, 4.999, 13.293], [8.9, 4.47, 14.598], [5.242, 8.067, 8.812], [7.795, 3.672, 10.709], [2.375, 3.942, 13.711], [3.756, 8.474, 9.383], [8.5, 3.417, 5.27], [6.584, 8.789, 8.189], [1.936, 2.43, 11.606], [2.815, 8.584, 13.326], [1.533, 9.385, 7.209], [3.312, 3.668, 7.502], [7.314, 9.8, 9.238], [5.684, -0.002, 14.375], [0.505, 9.265, 9.601], [5.182, 1.82, 7.944], [10.266, 1.009, 13.216], [7.875, 4.078, 13.376], [2.332, 2.391, 13.192], [1.046, 8.33, 8.388], [9.331, 2.133, 12.5], [8.502, 8.673, 23.124], [5.004, -0.391, 24.652], [8.446, 5.992, 14.911], [1.474, 9.595, 19.472], [3.111, 8.218, 19.012], [5.093, 4.357, 19.303], [8.483, 8.429, 20.983], [5.082, 8.396, 20.796], [10.276, 1.73, 20.504], [10.249, 4.541, 22.843], [1.498, 3.422, 23.128], [3.252, -0.715, 22.84], [3.25, 4.533, 22.834], [3.051, 0.311, 18.97], [10.252, -0.71, 22.832], [4.745, 9.406, 17.174], [1.408, 4.488, 19.167], [6.752, 6.009, 24.225], [1.5, -0.393, 24.653], [1.502, 8.378, 21.052], [4.748, -0.802, 19.148], [1.497, 2.05, 24.603], [6.79, 3.014, 19.141], [4.93, 3.138, 20.984], [4.997, 2.051, 24.606], [8.442, 4.33, 19.474], [3.25, 2.007, 22.646], [6.294, 7.126, 16.309], [6.67, 1.578, 20.534], [8.499, 4.861, 24.659], [1.468, 0.582, 20.92], [1.468, 3.155, 20.752], [5.064, 5.887, 20.703], [9.977, 2.973, 18.799], [10.25, 7.264, 22.646], [6.751, 7.262, 22.642], [6.818, 7.093, 20.475], [10.252, 6.011, 24.231], [5.001, 4.86, 24.648], [6.792, 5.532, 18.946], [10.252, 2.014, 22.645], [10.291, 8.38, 19.071], [3.252, 6.006, 24.221], [3.251, 7.259, 22.638], [10.252, 0.758, 24.226], [6.753, -0.71, 22.835], [6.752, 0.756, 24.23], [3.207, 1.722, 20.53], [8.558, 0.641, 20.59], [8.502, -0.392, 24.652], [1.501, 8.673, 23.124], [3.251, 0.756, 24.231], [10.199, 7.007, 20.547], [4.859, 0.619, 20.758], [8.5, 7.303, 24.598], [3.252, 6.912, 20.56], [5.0, 7.301, 24.596], [8.503, 2.049, 24.6], [5.0, 3.418, 23.128], [6.752, 4.537, 22.836], [8.501, 3.425, 23.13], [1.45, 5.9, 20.729], [10.495, 0.397, 18.871], [8.613, 3.14, 21.038], [1.503, 7.301, 24.597], [5.002, 8.672, 23.124], [7.32, 8.117, 18.712], [8.602, -0.719, 19.047], [1.503, 4.86, 24.654], [8.35, 0.569, 17.359], [6.746, 2.011, 22.649], [8.466, 5.854, 20.828], [3.583, 2.018, 16.221], [8.12, 6.644, 17.092], [6.802, 9.57, 16.323], [8.754, 3.467, 15.87], [8.946, 8.536, 16.482], [1.884, 3.911, 17.256], [7.547, 8.701, 14.102], [4.212, 6.923, 17.181], [5.492, 2.456, 14.153], [9.894, 1.814, 16.811], [9.694, 8.551, 14.553], [3.231, 5.507, 19.047], [6.058, 6.331, 14.283], [3.787, 6.393, 12.126], [6.612, 0.044, 19.142], [10.162, 5.511, 18.997], [3.522, 2.879, 18.857], [3.458, -0.101, 15.518]]}, "run_times": ["melt and quench of 2 cells with the learned potential PET-MAD, 64 runs (162 atoms): 3,067 to 6,773 s each on 4 vCPUs (AMD EPYC, Intel Xeon).", "r²SCAN relaxation, 128 runs (162 atoms): 112 to 903 s each on 16 vCPUs (AMD EPYC, Intel Xeon).", "HSE06 single point, 4 runs (162 atoms): 463 to 796 s each on 16 vCPUs (AMD EPYC)."]}